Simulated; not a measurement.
{"property": "core-level binding energies and their shifts (XPS)", "surface": "bare Mo(110)", "species": "Si2H6 (disilane), adsorbed whole. 2 of its Si are each bonded to 3 Mo of the surface; 4 of its H are each bonded to 1 Mo of the surface.", "structure_from": "r²SCAN+rVV10 in our DFT code relaxed it, after a search with a learned potential. It's the lowest structure found in which the adsorbate stays whole, but the search also met a lower product of a reaction. In that functional it lies at -4.83 eV from the clean slab and the free adsorbate.", "series": ["Core levels after adsorption of Si2H6 on the close-packed faces of bare metals, changing the metal", "Core levels after adsorption of Si2H6 on the metals, nitrides and oxides that meet in selective deposition, changing the surface"], "slab": "The slab was cut from the bulk crystal, with 4 atomic layers. The lowest 2 are held at the bulk's places. Here its cell has 64 Mo, 2 Si and 6 H in all, on 1.12 nm², which makes 0.89 of the added species per nm².", "definition": "A binding energy is the energy that takes one electron out of that atom's core shell, with the other electrons relaxed and the nuclei held, as in the main line of an X-ray photoelectron spectrum (XPS). It counts from the Fermi level. For a shift from a gas, the clean face's work function is added. A shift is this line less the other, so that a positive one is a higher binding energy. Its initial-state part is the change in the depth of the shell's Kohn–Sham level without a hole, and its final-state part is the rest, which is negative where the hole is better screened. Satellites, multiplets and vibrations are left out.", "method": "Plane-wave PAW DFT in VASP 6.6.1, in r²SCAN, RPBE and PBEsol, all on that one structure, with a cutoff of 450 eV, real-space projectors, Gaussian smearing of 0.15 eV, a Γ-centred 3×3 mesh, and the Coulomb kernel cut off across the vacuum. The PAW files are Mo_sv, Si_GW and H. Each energy is the difference of two self-consistent total energies, with and without the hole (ΔSCF). The hole is spherical and has no spin, and the rest of the core is frozen. The runs have no spin. The electron goes to the Fermi level. Our own classical correction, for a charge and its mirror image with the calculated dipole, takes out the repulsion of the hole's periodic images. Charges are Bader's, from critic2, and count the hole's own. They're only a rough guide to a shift, since a hole makes its atom's basin swell, and the border between two atoms of one element moves easily. So a species' gain of Bader electrons overstates what the hole draws from the slab, most of all where its atom is bonded to the surface. A bond here is a distance within about 0.4 Å of the sum of two covalent radii. For H that is 0.3 Å, but one of the species' that bridges to the surface stays bonded until it's about a fifth further off than in the free molecule.", "scale": "The calculation gives only differences, so each functional is made to match one measured line of each element, which no shift depends on: Si 2p3/2 at 107.1 eV in SiH4 gas (our estimate from the 107.3 eV that Ozaki et al., 2016 give for Si 2p, which we take for the doublet's centre); Mo 3d5/2 at 227.9 eV from the Fermi level in molybdenum (as given by the X-Ray Data Booklet).", "known_errors": "Our lab check was on faces of metals, clean and with atoms or small molecules. r²SCAN missed 19 measured shifts of the substrate's own top atoms by 0.07 eV on average, or 20% of their mean size (RPBE by 0.06 eV and PBEsol by 0.06 eV), and by 0.1 at most, and had the right sign in 15 of the 15 of 0.2 eV or more. It missed 34 binding energies by 0.20 eV on average, or 0.05% (RPBE by 0.26 eV and PBEsol by 0.27 eV), and by 0.7 at most. In a change of those from one species or surface to another it missed by 0.29 eV, or 23% of the changes' mean size. That met our own marks. It had no case like this one, with such a species on this sort of substrate, so these values' errors may be larger. On the molecules by which we chose the PAW files, r²SCAN's shifts differed on average from those of all-electron PySCF, whose whole core relaxes, by 0.18 eV for Si (7%; 6 molecules; 0.11 eV in the final-state part alone) and 0.17 eV for Mo (3%; 4 molecules; 0.04 eV in the final-state part alone). In tests on Al, Cu or Ru, a line moved by 0.02 eV on average and 0.07 at most with the holes twice as far apart, at the same coverage (6 holes, in PBEsol); by 0.01 eV on average and 0.02 at most with a finer k-mesh (6 holes, in PBEsol); by 0.04 eV on average and 0.14 at most with a cutoff of 600 eV and exact projectors (6 holes, in r²SCAN). At the top of a tall species the holes' distance moved one by 0.11 eV. No thicker slab of a metal was tested. No shift of a surface species from a free molecule was checked against measurements, and such a one also has the error of the face's vacuum level. The lines are for this coverage, and include the field of the species in the other cells. In three PBEsol tests outside metals, a quarter of the coverage moved a line by 0.14 to 0.37 eV, or 14 to 27% of the species' change to the vacuum level. A line also depends on its structure: bonds 0.02 Å shorter moved one molecule's Hf 4f by 0.22 eV.", "doubts_on_the_structure": ["It counts as whole, but has 1 Si–Si bond stretched by over 18%, and so has gone part of the way to a reaction."], "substrate": {"about": "Its own lines are of a hole in a supercell of 64 atoms of the bulk crystal, at the slab's calculated lattice. The scales' crystals have lattices of their own, so even a pure metal's line can differ a little from the one that sets its scale.", "binding_energy_eV": {"Mo 3d5/2": {"r²SCAN": 227.9, "RPBE": 227.9, "PBEsol": 227.9}}, "clean_face's_work_function_eV": {"r²SCAN": 4.63, "RPBE": 4.45, "PBEsol": 4.74}, "work_function_with_the_species_in_r²SCAN_eV": 4.42}, "lines": [{"line": "Si 2p3/2", "atom": "Si1", "which_is": "Si in Si2H6, bonded to 3 H, and to 3 Mo of the surface", "atoms_like_it_with_itself": 1, "bond_lengths_ang": {"H": [1.48, 1.72, 1.75], "surface Mo": [2.48, 2.55, 2.56]}, "height_over_the_clean_face's_outermost_heavy_atom_ang": 1.9, "binding_energy_eV": {"r²SCAN": 99.89, "RPBE": 99.92, "PBEsol": 99.95}, "shifts": [{"from": "free Si2H6's Si bonded to 3 H and Si", "eV": {"r²SCAN": -2.06, "RPBE": -2.21, "PBEsol": -1.93}, "initial-state_part_in_r²SCAN_eV": 1.14, "final-state_part_in_r²SCAN_eV": -3.2}], "in_r²SCAN": {"bader_charge_without_and_with_the_hole_e": [1.16, 0.17], "species'_gain_of_bader_electrons_with_the_hole": 1.09, "correction_for_the_hole's_images_already_included_eV": 0.0}}, {"line": "Si 2p3/2", "atom": "Si2", "which_is": "Si in Si2H6, bonded to 3 H, and to 3 Mo of the surface", "atoms_like_it_with_itself": 1, "bond_lengths_ang": {"H": [1.49, 1.68, 1.71], "surface Mo": [2.51, 2.51, 2.58]}, "height_over_the_clean_face's_outermost_heavy_atom_ang": 1.9, "binding_energy_eV": {"r²SCAN": 99.86, "RPBE": 99.89, "PBEsol": 99.92}, "shifts": [{"from": "free Si2H6's Si bonded to 3 H and Si", "eV": {"r²SCAN": -2.09, "RPBE": -2.24, "PBEsol": -1.96}, "initial-state_part_in_r²SCAN_eV": 1.07, "final-state_part_in_r²SCAN_eV": -3.16}], "in_r²SCAN": {"bader_charge_without_and_with_the_hole_e": [1.27, 0.27], "species'_gain_of_bader_electrons_with_the_hole": 1.07, "correction_for_the_hole's_images_already_included_eV": 0.0}}, {"line": "Mo 3d5/2", "atom": "Mo3", "which_is": "surface Mo bonded to H and 10 Mo, and to Si of the species", "atoms_like_it_with_itself": 4, "bond_lengths_ang": {"H": [1.85], "Mo": "2.69 to 3.18", "species Si": [2.58]}, "height_over_the_clean_face's_outermost_heavy_atom_ang": 0.0, "binding_energy_eV": {"r²SCAN": 227.63, "RPBE": 227.63, "PBEsol": 227.62}, "shifts": [{"from": "the substrate's own line", "eV": {"r²SCAN": -0.26, "RPBE": -0.27, "PBEsol": -0.28}, "initial-state_part_in_r²SCAN_eV": -0.18, "final-state_part_in_r²SCAN_eV": -0.08}], "in_r²SCAN": {"bader_charge_without_and_with_the_hole_e": [0.14, -0.33], "range_of_the_like_atoms'_initial-state_shifts_from_this_one_eV": [-0.05, 0.09], "correction_for_the_hole's_images_already_included_eV": 0.0}}, {"line": "Mo 3d5/2", "atom": "Mo4", "which_is": "surface Mo bonded to 10 Mo, and to 2 Si of the species", "atoms_like_it_with_itself": 1, "bond_lengths_ang": {"Mo": "2.70 to 3.18", "species Si": [2.51, 2.56]}, "height_over_the_clean_face's_outermost_heavy_atom_ang": 0.1, "binding_energy_eV": {"r²SCAN": 227.67, "RPBE": 227.66, "PBEsol": 227.65}, "shifts": [{"from": "the substrate's own line", "eV": {"r²SCAN": -0.22, "RPBE": -0.24, "PBEsol": -0.25}, "initial-state_part_in_r²SCAN_eV": -0.16, "final-state_part_in_r²SCAN_eV": -0.06}], "in_r²SCAN": {"bader_charge_without_and_with_the_hole_e": [0.12, -0.39], "correction_for_the_hole's_images_already_included_eV": 0.0}}], "agreement_of_the_functionals": {"shifts_whose_sign_they_agree_on": 4, "shifts_whose_sign_they_disagree_on": 0, "their_mean_span": "0.15 eV, or 13% of the shifts' mean size"}, "clean_face's_top_atoms'_binding_energies_in_r²SCAN_eV": ["Mo bonded to 10 Mo, 0.0 Å deep: 227.71", "Mo bonded to 14 Mo, 2.1 Å deep: 228.03"], "structure": {"about": "In Å, with z along the outward normal. The atoms with lines are numbered, and the rest of the species and the slab's nearest atoms follow.", "cell_ang": [[10.891, 0.0, 0.0], [-3.63, 10.268, 0.0], [0.0, 0.0, 21.0]], "atoms": ["Si1 0.00 0.00 0.00", "Si2 0.98 -2.71 0.02", "Mo3 -0.47 -3.63 -1.90", "Mo4 1.42 -1.08 -1.84", "H -0.03 0.03 1.48", "H 0.10 1.74 -0.11", "H -1.56 -0.72 -0.06", "H 2.22 -3.89 -0.01", "H -0.40 -3.65 -0.05", "H 0.93 -2.62 1.50", "Mo 0.47 1.53 -1.89", "Mo -1.39 -1.04 -1.87", "Mo 2.37 -3.69 -1.84", "Mo -1.36 -4.93 -4.08", "Mo 0.48 -2.34 -4.06", "Mo 4.12 -1.06 -1.92", "Mo -3.18 -3.62 -1.92", "Mo 2.29 0.26 -4.07", "Mo 0.49 -6.21 -1.94", "Mo 3.20 -6.20 -1.91", "Mo 1.33 -8.73 -1.92", "Mo -2.26 -2.37 -4.08", "Mo 1.37 -4.91 -4.06", "Mo 3.19 -2.32 -4.07", "Mo -2.26 -6.20 -1.94", "Mo 3.21 1.48 -1.93", "Mo -4.07 -1.05 -1.91", "Mo -0.42 0.22 -4.08", "Mo -5.85 -3.63 -1.91"]}, "run_times": ["the ground state of a slab in VASP, in PBEsol and then RPBE and then r²SCAN (72 atoms): 3,087 s on 16 vCPUs (AMD EPYC).", "a core hole of a slab in VASP, in PBEsol and then RPBE and then r²SCAN, 4 runs (72 atoms): 3,102 to 7,550 s each on 16 vCPUs (AMD EPYC, Intel Xeon)."]}